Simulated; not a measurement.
{"formula": "TlAlMo2O8", "space_group": "P-3m1", "property": "Seebeck coefficient against doping and temperature", "of": {"carriers": "electrons"}, "method": {"name": "Boltzmann equation at a constant relaxation time, on r²SCAN's bands with spin–orbit coupling", "program": "The DFT code and BoltzTraP2 26.3.1", "known_error": "In our only tests with gaps over 1 eV in r²SCAN, on three oxides and TiCoSb, whose gaps reach 2.2 eV, it fell short of all 14 measured coefficients, typically by a third."}, "notes": ["BoltzTraP2 interpolated the bands from 54 k-points that symmetry leaves distinct, and misses further points near the edges by about 4 meV.", "Each mass is that of one parabolic band with as many electrons and the same conductivity or Seebeck coefficient.", "The values without an axis are for grains of all orientations side by side.", "While one sign of carrier conducts, the coefficient depends on how the relaxation time changes with energy, and not on its length. The second set of values has scattering in proportion to the density of states, which in doped crystals missed measurements by more, nearly always falling short, and sometimes had the wrong sign.", "Doping only moves the Fermi level in the static crystal's bands, which is crude at 10²¹ per cm³. Phonon drag and polarons are left out, and whether the crystal can be so doped or so heated isn't calculated.", "The remaining notes are on the crystal's structure and ground state.", "In a wide-gap oxide of Ti, V, Nb, Ta, Mo or W, the gap in r²SCAN is typically 0 to 15% below the measured edge of absorption, by our tests."], "caution": "Some of these results are doubtful; see the notes after them.", "structure": {"cell": {"a": 5.566, "c": 7.362}, "sites": [["Tl", "1a", 0, 0, 0], ["Al", "1b", 0, 0, 0.5], ["Mo", "2d", "1/3", "2/3", 0.2738], ["O", "2d", "1/3", "2/3", 0.0397], ["O", "6i", 0.1582, 0.8418, 0.3491]], "relaxed_in": "r²SCAN", "starting_structure": "a calculated one from the Materials Project"}, "values": {"net_doping_per_cm3": [1e+18, 1e+19, 1e+20, 1e+21], "seebeck_coefficient_microvolt_per_K": {"300 K": [-761, -563, -368, -186], "600 K": [-822, -624, -426, -226], "900 K": [-844, -646, -447, -247]}, "seebeck_coefficient_with_scattering_by_density_of_states_microvolt_per_K": {"300 K": [-642, -444, -256, -124], "600 K": [-769, -570, -374, -188], "900 K": [-815, -617, -419, -223]}, "seebeck_coefficient_by_axis_microvolt_per_K": {"a": {"300 K": [-755, -557, -363, -184], "600 K": [-822, -623, -425, -227], "900 K": [-844, -646, -447, -247]}, "c": {"300 K": [-785, -586, -390, -195], "600 K": [-824, -626, -427, -226], "900 K": [-844, -646, -447, -246]}}, "conductivity_over_relaxation_time_1e18_per_ohm_m_s": {"300 K": [0.0063, 0.063, 0.62, 6.0], "600 K": [0.0052, 0.052, 0.51, 5.0], "900 K": [0.004, 0.04, 0.4, 3.8]}, "conductivity_over_relaxation_time_by_axis_1e18_per_ohm_m_s": {"a": {"300 K": [0.0077, 0.077, 0.76, 7.1], "600 K": [0.0061, 0.061, 0.61, 5.9], "900 K": [0.0048, 0.048, 0.47, 4.5]}, "c": {"300 K": [0.0036, 0.036, 0.36, 3.8], "600 K": [0.0032, 0.032, 0.32, 3.1], "900 K": [0.0025, 0.025, 0.25, 2.4]}}, "fermi_level_above_the_conduction_band_bottom_eV": {"300 K": [-0.15, -0.09, -0.03, 0.04], "600 K": [-0.37, -0.25, -0.13, -0.01], "900 K": [-0.61, -0.44, -0.26, -0.07]}, "conductivity_mass_in_electron_masses": {"300 K": [4.5, 4.5, 4.5, 4.7], "600 K": [5.5, 5.5, 5.5, 5.7], "900 K": [7.0, 7.0, 7.0, 7.4]}, "seebeck_mass_in_electron_masses": {"300 K": [7.9, 8.0, 8.1, 8.5], "600 K": [6.4, 6.4, 6.4, 6.0], "900 K": [5.0, 5.0, 5.0, 4.8]}, "highest_power_factor_over_relaxation_time_1e10_W_per_m_K2_s": {"300 K": 21, "600 K": 25, "900 K": 23}, "doping_at_that_power_factor_per_cm3": {"300 K": 1e+21, "600 K": 1e+21, "900 K": 1e+21}, "seebeck_coefficient_at_that_power_factor_microvolt_per_K": {"300 K": -186, "600 K": -226, "900 K": -247}, "gap_of_these_bands_eV": 4.3}, "ground_state": {"method": "r²SCAN", "program": "dft", "energy_above_hull_meV_per_atom": 0, "magnetic_order": "none"}, "notes_on_the_results": {"notes": ["The bands have a gap of 4.30 eV, against a gap of 4.35 eV without spin–orbit coupling.", "Within 0.3 eV of their bottom, the conduction bands have minima at A (one valley), at Γ (one valley, 0.25 eV higher), at M (3 valleys, 0.26 eV higher) and at a point near k = (0.26, 0, 0.38) (one valley, 0.29 eV higher). Here k is in the reciprocal axes of the conventional cell. Valleys with a barrier of under 15 meV between them count as one.", "The highest power factor is sought among the dopings of 10¹⁷ to 10²¹ per cm³ that give the coefficient the carriers' own sign, and leave the Fermi level within 0.5 eV of the gap. At 300, 600 and 900 K it is still rising at one of those limits."]}, "run_times": {"this_property": ["r²SCAN+SOC single point with band energies, 2 runs (12 atoms, 48 k-points): 9 s (bands at 31 k-points) and 11 s (bands at 55 k-points) on 16 vCPUs (AMD EPYC).", "BoltzTraP2, band interpolation and Boltzmann transport (12 atoms, 13 bands, 54 irreducible k-points): 6 s on 4 vCPUs (AMD EPYC).", "BoltzTraP2, band interpolation and search for valleys (12 atoms, 13 bands, 54 irreducible k-points): 3 s on 4 vCPUs (AMD EPYC).", "Together these used 5.9 vCPU-minutes."]}}